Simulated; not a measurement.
{"formula": "C18H20CuN6O8", "space_group": "P-1", "property": "refractive index and optical absorption", "method": {"name": "r²SCAN+rVV10 by independent particles, moved to HSE06's gap, without excitons, local fields, phonons or spin–orbit coupling", "program": "dft", "known_error": "We have no test on magnets, and in our tests on 54 other crystals with direct gaps over 1.2 eV, it missed the refractive index measured below the gap by 3% on average."}, "notes": ["The onsets share the error of HSE06's gap. In our tests on nine magnetic oxides of copper, HSE06's gap was always wider than the measured one, by 1.4 eV on average.", "Coordinates of k are in the reciprocal axes of the conventional cell.", "The remaining notes are on the crystal's structure and ground state.", "r²SCAN binds monovalent Cu in oxides too weakly against divalent Cu and the metal, by about 0.1 eV for each Cu atom in our test against measurement. So it makes Cu₂O unstable against CuO and Cu, though the real one is stable.", "Without a U, the gap in r²SCAN+rVV10 of a compound with moments on an open d shell can be several times too narrow.", "r²SCAN+rVV10 can choose the wrong magnetic order, or give one to a crystal that really has none."], "caution": "Some of these results are doubtful; see the notes after them.", "values": {"refractive_index_at_long_wavelengths": 1.72, "electronic_permittivity": 2.95, "refractive_index_at_589_nm": 1.74, "refractive_index_at_589_nm_by_polarisation": {"at 12° from b": 1.49, "at 20° from a": 1.79, "at 25° from c": 1.92}, "birefringence_at_long_wavelengths": 0.399, "birefringence_at_589_nm": 0.433, "abbe_number": 37, "onset_of_direct_absorption_at_1_per_μm_eV": 5.01, "onset_above_band_gap_eV": 1.22, "onset_of_direct_absorption_at_10_per_μm_eV": 5.76, "direct_absorption_at_589_nm_per_μm": 0, "efficiency_of_an_ideal_solar_cell_0.5_μm_thick_by_direct_absorption_percent": 0.0}, "structure": {"cell": {"a": 6.122, "b": 6.78, "c": 11.851, "alpha": 82.87, "beta": 89.21, "gamma": 71.63}, "sites": [["Cu", "1a", 0, 0, 0], ["C", "2i", 0.0024, 0.7836, 0.4529], ["C", "2i", 0.0457, 0.8761, 0.2477], ["C", "2i", 0.0614, 0.3274, 0.3523], ["C", "2i", 0.148, 0.2426, 0.4618], ["C", "2i", 0.1749, 0.6139, 0.6716], ["C", "2i", 0.2368, 0.7345, 0.4766], ["C", "2i", 0.2833, 0.5142, 0.786], ["C", "2i", 0.3103, 0.0104, 0.7998], ["C", "2i", 0.3198, 0.6492, 0.5854], ["O", "2i", 0.1538, 0.5053, 0.8697], ["O", "2i", 0.2174, 0.2015, 0.0607], ["O", "2i", 0.2811, 0.7382, 0.0178], ["O", "2i", 0.4995, 0.4447, 0.7921], ["N", "2i", 0.0803, 0.1379, 0.6599], ["N", "2i", 0.0945, 0.044, 0.8418], ["N", "2i", 0.3087, 0.0667, 0.6894], ["H", "2i", 0.1009, 0.3041, 0.0996], ["H", "2i", 0.1781, 0.3515, 0.2861], ["H", "2i", 0.2311, 0.8224, 0.2469], ["H", "2i", 0.2381, 0.2864, -0.0091], ["H", "2i", 0.2526, 0.6324, 0.9761], ["H", "2i", 0.3303, 0.1953, 0.4817], ["H", "2i", 0.3539, 0.7624, 0.4118], ["H", "2i", 0.3665, 0.6642, 0.0905], ["H", "2i", 0.4665, 0.9424, 0.8519], ["H", "2i", 0.5011, 0.6075, 0.6061]], "relaxed_in": "r²SCAN+rVV10", "starting_structure": "a measured one from the Crystallography Open Database"}, "ground_state": {"method": "r²SCAN+rVV10", "program": "dft", "energy_above_hull_meV_per_atom": 205, "magnetic_order": "ferromagnetic", "kind_of_order_is_decided_in_this_method": false}, "notes_on_the_results": {"notes": ["Every transition is moved up by 2.41 eV, which makes the least direct gap 3.83 eV, as in HSE06. The band gap in HSE06 is 3.80 eV, and without phonons nothing is absorbed between the two.", "The transition across r²SCAN+rVV10's least direct gap, at the zone-boundary point k = (0, 0, 0.5), is forbidden or nearly so: its Kane energy 2|p|²/m is under 0.01 eV. The first transition at that point whose mean Kane energy is 1 eV or more lies 1.95 eV higher.", "Direct absorption that is under 1 per μm, but can still matter in a thick piece, begins at the least direct gap of 3.83 eV.", "Some polarisation reaches 1 per μm at 4.99 eV, and at 6.13 eV all of them do, a spread of 1.13 eV. The first polarisation lies at 48° from c and the last at 27° from b, 80° apart. In between, the strongest absorption falls back to 0.59 per μm, at 5.36 eV.", "Up to 11 eV, the mean ε₂, smoothed by 0.1 eV, has peaks of 3.9 at 5.9 eV, 3.8 at 6.6 eV, 2.7 at 7.4 eV and 2.0 at 10.0 eV.", "The shift exceeds the gap that it corrects, so the strength of the absorption near the edge is uncertain. Where that absorption is strong, the index is uncertain too, even at long wavelengths. In a magnet one shift for all transitions is crude, and those within an ion's own shell, which colour many such crystals, are missing. Local fields, which are strong in a molecule or a molecular ion, would lower the index most along its bonds, and can halve the birefringence, though they hardly changed a carbonate's.", "The remaining notes are on the crystal's structure and ground state.", "The magnetic order is undecided, since the lowest states are too close to rank with confidence.", "The gap depends on the order: in r²SCAN+rVV10 and on the same k-points, another state, with opposed spins and no net moment, has a gap that is 0.08 eV wider."]}, "run_times": {"this_property": ["HSE06 single point with band energies (53 atoms, 18 k-points, bands at 6 k-points, spin-polarised): 2.4 min on 16 vCPUs (Intel Xeon).", "r²SCAN+rVV10 single point with independent-particle optics (53 atoms, 96 k-points, 214 bands, k·p interpolation between the k-points, spin-polarised): 88 s on 16 vCPUs (AMD EPYC).", "r²SCAN+rVV10 single point with independent-particle optics (53 atoms, 96 k-points, 1 k-point for the optics, 63 empty bands, spin-polarised): 4.1 min on 16 vCPUs (Intel Xeon).", "Together these used 2.1 vCPU-hours."]}}